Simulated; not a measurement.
{"formula": "K2Ce2US6", "space_group": "C2/m", "property": "refractive index and optical absorption", "method": {"name": "r²SCAN+rVV10 by independent particles, moved to HSE06's gap, without excitons, local fields, phonons or spin–orbit coupling", "program": "dft", "known_error": "We have no test on magnets, and in our tests on 54 other crystals with direct gaps over 1.2 eV, it missed the refractive index measured below the gap by 3% on average."}, "notes": ["Spin–orbit coupling, which is left out, splits a partly filled f shell, and may change the gap and this spectrum markedly.", "The onsets share the error of HSE06's gap. We have no test on such magnets, and in our tests on four magnetic dioxides of actinides HSE06 missed the measured gap by 0.3 eV on average.", "The remaining notes are on the crystal's structure and ground state.", "r²SCAN leaves the 4f electron of trivalent Ce at the Fermi level, which can make an insulator a metal. A partly filled 4f shell has several states in r²SCAN, and a calculation can end in one that is up to 0.1 eV per atom above the lowest.", "A partly filled 5f shell has several states in r²SCAN, and a calculation can end in one that is up to 0.1 eV per atom above the lowest, with another gap and another ranking of the magnetic orders.", "The ground state's moments on uranium are the spins alone, without the orbital moments that spin–orbit coupling brings. The real moments on uranium, and their order, may be quite different, or they may vanish.", "r²SCAN puts the filled 5f levels of uranium too high and the empty ones too low, so the real gap may be much wider than r²SCAN's.", "r²SCAN+rVV10 can choose the wrong magnetic order, or give one to a crystal that really has none."], "caution": "Some of these results are doubtful; see the notes after them.", "structure": {"cell": {"a": 7.228, "b": 12.443, "c": 7.693, "beta": 108.39}, "sites": [["K", "4g", 0, 0.1699, 0], ["Ce", "4h", 0, 0.3342, 0.5], ["U", "2c", 0, 0, 0.5], ["S", "4i", 0.2472, 0, 0.2988], ["S", "8j", 0.2263, 0.1623, 0.7011]], "relaxed_in": "r²SCAN+rVV10", "starting_structure": "a calculated one from the Alexandria database"}, "values": {"refractive_index_at_long_wavelengths": 2.01, "electronic_permittivity": 4.05, "refractive_index_at_589_nm": 2.08, "refractive_index_at_589_nm_by_polarisation": {"perpendicular to the ab plane": 1.93, "at 11° from a": 2.13, "at 11° from b": 2.18}, "birefringence_at_long_wavelengths": 0.19, "birefringence_at_589_nm": 0.247, "abbe_number": 14, "onset_of_direct_absorption_at_1_per_μm_eV": 2.85, "onset_above_band_gap_eV": 0.0, "onset_of_direct_absorption_at_10_per_μm_eV": 2.85, "direct_absorption_at_589_nm_per_μm": 0, "efficiency_of_an_ideal_solar_cell_0.5_μm_thick_by_direct_absorption_percent": 3.9}, "ground_state": {"method": "r²SCAN+rVV10", "program": "dft", "energy_above_hull_meV_per_atom": 49, "magnetic_order": "antiferromagnetic"}, "notes_on_the_results": {"notes": ["Every transition is moved up by 2.55 eV, which makes the least direct gap 2.85 eV, as in HSE06. That is also its band gap.", "The transition across r²SCAN+rVV10's least direct gap is forbidden or nearly so: its Kane energy 2|p|²/m is under 0.01 eV. No transition at that point up to 3.0 eV higher has a mean Kane energy of 1 eV. But absorption is strong just above that gap, so the transition across the least direct gap doesn't describe the edge.", "Some polarisation reaches 1 per μm at 2.85 eV, but from 3.31 to 3.48 eV none does, and only at 4.11 eV do they all. The first polarisation lies at 11° from b and the last nearly perpendicular to the ab plane, 89° apart. In between, the strongest absorption falls back to 0.00 per μm, at 3.40 eV.", "Up to 10 eV, the mean ε₂, smoothed by 0.1 eV, has peaks of 0.34 at 3.7 eV, 0.82 at 4.3 eV, 5.8 at 6.7 eV and 6.7 at 9.5 eV.", "Sunlight (AM1.5G) offers 2.8 mA/cm² above the band gap of 2.85 eV, of which a film 500 nm thick on a mirror, with no reflection at its front, absorbs 1.7. With only the radiative loss of a perfect absorber with that gap, a film's efficiency would be 3.9%. That is as uncertain as the absorption near the edge.", "The shift exceeds the gap that it corrects, so the strength of the absorption near the edge is uncertain. Where that absorption is strong, the index is uncertain too, even at long wavelengths. In a magnet one shift for all transitions is crude, and those within an ion's own shell, which colour many such crystals, are missing. Its magnetic order, with its orbitals, has less symmetry than the given structure, and so adds to any difference between polarisations. Domains, or warmth, would average that part out. With uranium, spin–orbit coupling could lower the edge by anything from almost nothing to about 1.2 eV, and no value from this spectrum is corrected for that. If p, d or f levels of uranium form a band edge, spin–orbit coupling mixes them, which can brighten a weak or forbidden transition, though not one that parity forbids, and can shrink the spread between polarisations. r²SCAN+rVV10 misplaces the f levels of Ce and uranium, so the transitions from or to them are unreliable.", "A weaker band lies below the main absorption, and the onset at 1 per μm may be either's.", "The remaining notes are on the crystal's structure and ground state.", "In its magnetic order, a distortion strains the crystal by up to 0.2%, which is averaged out in the structure that is given."]}, "run_times": {"this_property": ["HSE06 single point with band energies, with its SCF unconverged, 2 runs (22 atoms, 12 k-points, bands at 7 k-points, spin-polarised): 2.6 to 3.5 min each on 32 vCPUs (Intel Xeon).", "PBEsol+U single point, with its SCF unconverged (22 atoms, 4 k-points, spin-polarised): 8.9 min on 4 vCPUs (Intel Xeon).", "PBEsol+U single point, 2 runs (22 atoms, 4 k-points, spin-polarised): 28 s to 10 min each on 4 vCPUs (Intel Xeon).", "PBEsol+U search for the lowest filling of the orbitals (22 atoms, 4 k-points, spin-polarised, light settings): 2.9 min on 4 vCPUs (Intel Xeon).", "HSE06 single point with band energies (22 atoms, 12 k-points, bands at 7 k-points, spin-polarised): 27 min on 32 vCPUs (Intel Xeon).", "r²SCAN+rVV10 single point with independent-particle optics, with its SCF unconverged, 4 runs (22 atoms, 72 k-points, spin-polarised): from 4.3 min to 22 min (both of those: 1 k-point for the optics, 101 empty bands) on 16 vCPUs, summing to 44 min.", "r²SCAN+rVV10 single point with independent-particle optics, 2 runs (22 atoms, 72 k-points, spin-polarised): 22 min (1 k-point for the optics, 101 empty bands) and 31 min (187 empty bands, k·p interpolation between the k-points) on 32 vCPUs.", "Together these used 59 vCPU-hours."]}}